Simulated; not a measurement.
{"formula": "Nb4Ir5Sb5", "space_group": "I-4", "property": "band gap", "method": {"name": "HSE06, without phonons or spin–orbit coupling, but for the values that name the coupling", "program": "dft", "known_error": "In our tests on nine compounds of Pd, Pt or Ir without moments, none an oxide, fluoride or chloride, HSE06 missed the measured gap by 0.3 eV on average, either way."}, "notes": ["In our tests on eight semiconductors of Ru or Ir, HSE06's gaps were 0.3 eV wider than measured on average, and r²SCAN's were the nearer in six.", "The change that spin–orbit coupling makes to the gap is from HSE06 made self-consistent with it.", "Coordinates of k are in the reciprocal axes of the conventional cell."], "structure": {"cell": {"a": 9.739, "c": 6.22}, "sites": [["Nb", "8g", 0.0974, 0.1986, 0.2541], ["Ir", "2a", 0, 0, 0], ["Ir", "8g", 0.1084, 0.7144, 0.4763], ["Sb", "2c", 0, 0.5, 0.25], ["Sb", "8g", 0.0892, 0.2182, 0.7573]], "relaxed_in": "r²SCAN", "starting_structure": "a calculated one from the Open Quantum Materials Database"}, "values": {"band_gap_eV": 1.3, "gap_type": "indirect", "valence_top_at": "zone-boundary point k = (0.5, 0, 0.5)", "conduction_bottom_at": "zone-boundary point k = (0.5, 0.5, 0)", "least_direct_gap_eV": 1.79, "least_direct_gap_at": "zone-boundary point k = (0.5, 0.5, 0)", "band_gap_with_spin_orbit_eV": 1.29, "least_direct_gap_with_spin_orbit_eV": 1.67}, "ground_state": {"method": "r²SCAN", "program": "dft", "energy_above_hull_meV_per_atom": 0, "band_gap_eV": 0.86, "band_gap_with_spin_orbit_eV": 0.85, "magnetic_order": "none"}, "run_times": {"this_property": ["HSE06 single point with band energies, 2 runs (14 atoms): 43 s (3×3×3 k-mesh, bands at 2 k-points) and 2.0 min (81 k-points, bands at 5 k-points) on 16 vCPUs (AMD EPYC).", "HSE06+SOC single point with band energies (14 atoms, 3×3×3 k-mesh, bands at 2 k-points): 6.9 min on 16 vCPUs (AMD EPYC).", "Together these used 2.6 vCPU-hours."]}}